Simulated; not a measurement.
{"formula": "Sc3Au4Zn2In2", "space_group": "P-3m1", "property": "Mössbauer parameters", "of": {"nucleus": "197Au"}, "method": {"name": "r²SCAN", "program": "dft", "known_error": "Those of linear gold(I) were 11 to 38% too small, and those of square-planar gold(III) up to 1.9 mm/s off, most of all where the measured one is near zero."}, "notes": ["Spin–orbit coupling is left out, which can move the gradients at and beside Au and In. In our tests it moved some heavy elements' by next to nothing, and Bi's in Bi₂Se₃ by over half.", "The line was fitted to shifts from −1.47 to +2.45 mm/s, so one outside that range may be further off."], "caution": "Some of these results are doubtful; see the notes after them.", "values": {"sites": {"Au1": {"isomer_shift_mm_per_s": null, "quadrupole_splitting_mm_per_s": 4.44, "Vzz_1e21_V_per_m2": 41.9, "asymmetry": 0, "Vzz_axis": "along c"}, "Au2": {"isomer_shift_mm_per_s": null, "quadrupole_splitting_mm_per_s": -0.26, "Vzz_1e21_V_per_m2": -2.47, "asymmetry": 0, "Vzz_axis": "along c (along its bonds to In and Zn)"}}}, "structure": {"cell": {"a": 4.47, "c": 12.635}, "sites": [["Sc", "1a", 0, 0, 0], ["Sc", "2c", 0, 0, 0.2475], ["Au", "2d", "1/3", "2/3", 0.1162], ["Au", "2d", "1/3", "2/3", 0.6538], ["Zn", "2d", "1/3", "2/3", 0.8705], ["In", "2d", "1/3", "2/3", 0.4279]], "relaxed_in": "r²SCAN", "starting_structure": "a calculated one from the Alexandria database"}, "ground_state": {"method": "r²SCAN", "program": "dft", "energy_above_hull_meV_per_atom": 52, "magnetic_order": "none"}, "notes_on_the_results": {"notes": ["The parameters are for atoms at rest. Velocities are for the γ ray of 77.3 keV. The splitting has the sign of eQVzz, for the ground level's tabulated quadrupole moment Q of +547 mb (Stone, IAEA, INDC(NDS)-0833, 2021). A site's number counts its element's sites in the structure's order.", "At Au1 the isomer shift comes out as +5.10 mm/s.", "At Au2 the isomer shift comes out as +5.66 mm/s.", "At Au2, a coarser mesh of k-points changes the quadrupole splitting by 0.03 mm/s.", "By Löwdin's projections in the DFT code, Au1's d orbitals hold 9.66 electrons, and dxy + dx²−y² − (dxz + dyz)/2 − dz² is −0.06, with z along the axis of Vzz; Au2's d orbitals hold 9.62 electrons, and dxy + dx²−y² − (dxz + dyz)/2 − dz² is −0.01, with z along the axis of Vzz. These counts move charge from anions to cations, so they compare only between sites with like neighbours, and to about 0.03 electron. A positive imbalance makes Vzz more positive, but uneven p orbitals, which aren't counted, often outweigh it.", "The isomer shift is against a source in Pt, from the density at the nucleus by a straight line that is fitted to the measured shifts of 12 sites. It misses those by nearly a fifth of their range, so the shift isn't given as a value."]}, "run_times": {"this_property": ["r²SCAN single point with electric field gradients (11 atoms, 980 k-points): 4.0 min on 4 vCPUs (Intel Xeon).", "r²SCAN single point with electric field gradients on a coarser k-mesh as a check (11 atoms, 484 k-points): 27 s on 4 vCPUs (Intel Xeon).", "r²SCAN single point (11 atoms, 484 k-points): 57 s on 4 vCPUs (Intel Xeon).", "Together these used 22 vCPU-minutes."]}}